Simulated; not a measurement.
{"formula": "Hf2MnGa", "space_group": "P4/mmm", "property": "orbital make-up of the electronic states", "method": {"name": "r²SCAN, with Löwdin's projections of the states", "program": "our DFT code", "known_error": "In our tests on 61 crystals, our DFT code and VASP agreed within 0.05 eV on a centre and 1 point on a share nine times in ten, but another choice of orbitals often changes a share by 10 to 60% of itself, and typically moves a centre by 0.1 eV, or by 0.3 for an early metal's d and 0.7 for a metal's p."}, "notes": ["Our DFT code projects the states on free atoms' orbitals, made orthogonal by Löwdin's method, and our own script averages over energy, so counts and shares are approximate.", "A shell's centre is the mean energy of the middle 80% of its filled states, over all its element's atoms, and its marks are the means around their 10% and 90% points. Its count includes its share of the bonds, so a formally empty shell has one too.", "Energies are from the Fermi level, and states are counted down to −12 eV, or −17 for Hf 5d, Ga 4s and Ga 4p. A shell may have gaps between its marks, so its centre is a mean and needn't be a level. Weight in a distant band can pull a mark far out, and the centre too.", "Densities of states are of both spins, and are converged to about 5%, except beside narrow peaks and in dips. Those at the Fermi level are averaged over about 0.1 eV, so beside a steep edge they take in its tail.", "The rest of the states lies in shells that aren't named, such as most elements' outer s, or in no orbital, as between the atoms. Most metals' empty p shells aren't projected on, so their neighbours' counts and shares take in part of that weight.", "These states are calculated without spin–orbit coupling, which would split Hf 5d."], "values": {"filled_shells": {"Hf 5d": {"electrons_per_atom": 3.1, "centre_eV": -2.58, "lower_mark_eV": -5.4, "upper_mark_eV": -1.0}, "Mn 3d": {"electrons_per_atom": 5.9, "centre_eV": -1.76, "lower_mark_eV": -3.1, "upper_mark_eV": -1.0}, "Ga 4s": {"electrons_per_atom": 1.1, "centre_eV": -7.46, "lower_mark_eV": -9.5, "upper_mark_eV": -4.0}, "Ga 4p": {"electrons_per_atom": 2.4, "centre_eV": -3.27, "lower_mark_eV": -6.9, "upper_mark_eV": -1.2}}, "states_at_the_fermi_level_per_eV_per_atom": 0.19, "mean_states_per_eV_per_atom_in_ranges_from_the_fermi_level": {"−1.5 to 0 eV": 0.69, "−0.3 to 0 eV": 0.16, "0 to 0.3 eV": 0.24, "0 to 1.5 eV": 0.97}, "shares_at_the_fermi_level_percent": {"Hf 5d": 67, "Mn 3d": 20, "Ga 4p": 5, "Ga 4s": 1, "the rest": 7}, "states_at_the_fermi_level_per_eV_per_atom_of_its_element": {"Hf 5d": 0.25, "Mn 3d": 0.15, "Ga 4s": 0.004, "Ga 4p": 0.04}}, "structure": {"cell": {"a": 3.238, "c": 6.408}, "sites": [["Hf", "2g", 0, 0, 0.2343], ["Mn", "1c", 0.5, 0.5, 0], ["Ga", "1d", 0.5, 0.5, 0.5]], "relaxed_in": "r²SCAN", "starting_structure": "a calculated one from the Alexandria database"}, "ground_state": {"method": "r²SCAN", "program": "our DFT code", "energy_above_hull_meV_per_atom": 115, "magnetic_order": "none"}, "notes_on_the_results": {"notes": ["Within 1.5 eV of the Fermi level the density of states, per eV and atom and averaged over about 0.1 eV, is highest (1.95) at the lower end of that range. Within 1.5 eV of the Fermi level it is lowest (0.15) at −0.15 eV."]}, "run_times": {"this_property": ["Our DFT code, r²SCAN single point with density of states (4 atoms, 726 k-points, 4,000-point k-mesh for the density of states): 26 s on 4 vCPUs (AMD EPYC)."]}}